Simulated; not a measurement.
{"series": "Capture at the (+1/0) level of interstitials in monoclinic HfO₂", "what_changes": "the atom that is put in", "about": "These values are gathered from the members' own records, and the series may have further members that aren't given here. A pair of members is compared in the methods that have both. The methods disagree on it if two put it in opposite orders, each by more than any stated margin, and it's otherwise too close to tell if one is within that margin. Signs are counted likewise. A percentage is null where the mean size is within the margin. Agreement between methods doesn't show that they're right.", "quantities": [{"quantity": "the level above the valence band, in eV", "methods_and_checks": ["DFT, in supercells of 120 to 224 sites, with the screened hybrid HSE06, r²SCAN with 1/ε∞ of exact exchange (DD-r²SCAN), the middle-range hybrid HISS and plain r²SCAN. Each has its own band edges and its own curves, along the line between the two charges' minima. A small v is a vacancy. HSE06's levels passed their lab check, missing 55 measured ones, mostly in Si, Ge and GaN, by 0.13 eV on average (10% of the gap), while HISS's and r²SCAN's failed it. HSE06's differences within a host missed by 0.14 eV, nearly their own mean size, its only three in oxides were about 0.4 eV too shallow, and no gate oxide or silicon nitride was checked."], "members": [{"member": "H_i", "note": "0 is never the stable charge. Its own record has further notes. It's outside the gap in r²SCAN.", "HSE06": 5.47, "DD-r²SCAN": 5.99, "HISS": 6.23, "r²SCAN": 4.6}, {"member": "Li_i", "note": "0 is never the stable charge.", "HSE06": 5.44, "DD-r²SCAN": 5.95, "HISS": 6.2, "r²SCAN": 4.57}, {"member": "B_i", "note": "0 is never the stable charge.", "HSE06": 5.02, "DD-r²SCAN": 5.45, "HISS": 5.7, "r²SCAN": 4.15}, {"member": "C_i", "HSE06": 3.67, "DD-r²SCAN": 4.2, "HISS": 4.35, "r²SCAN": 2.88}, {"member": "O_i", "note": "Its own record has further notes.", "HSE06": 0.93, "DD-r²SCAN": 1.33, "HISS": 1.34, "r²SCAN": 0.31}, {"member": "Ti_i", "note": "Its own record has further notes.", "HSE06": 4.96, "DD-r²SCAN": 5.58, "HISS": 5.87, "r²SCAN": 4.04}, {"member": "Fe_i", "note": "Its own record has further notes.", "HSE06": 4.73, "DD-r²SCAN": 5.28, "HISS": 5.6, "r²SCAN": 3.62}, {"member": "Ni_i", "note": "Its own record has further notes.", "HSE06": 4.56, "DD-r²SCAN": 5.29, "HISS": 5.46, "r²SCAN": 3.33}, {"member": "Cu_i", "note": "0 is never the stable charge.", "HSE06": 5.01, "DD-r²SCAN": 5.53, "HISS": 5.77, "r²SCAN": 4.15}, {"member": "Mo_i", "note": "Its own record has further notes.", "HSE06": 4.41, "DD-r²SCAN": 5.0, "HISS": 5.23, "r²SCAN": 3.59}, {"member": "Ru_i", "HSE06": 3.89, "DD-r²SCAN": 4.48, "HISS": 4.71, "r²SCAN": 3.07}, {"member": "Rh_i", "note": "0 is never the stable charge. Its own record has further notes.", "HSE06": 4.49, "DD-r²SCAN": 4.9, "HISS": 5.23, "r²SCAN": 3.6}, {"member": "Ag_i", "note": "0 is never the stable charge.", "HSE06": 4.98, "DD-r²SCAN": 5.52, "HISS": 5.77, "r²SCAN": 4.13}, {"member": "Ta_i", "note": "Its own record has further notes.", "HSE06": 4.63, "DD-r²SCAN": 5.1, "HISS": 5.34, "r²SCAN": 3.79}, {"member": "W_i", "note": "Its own record has further notes.", "HSE06": 4.46, "DD-r²SCAN": 5.05, "HISS": 5.27, "r²SCAN": 3.65}, {"member": "Ir_i", "note": "0 is never the stable charge. Its own record has further notes.", "HSE06": 5.04, "DD-r²SCAN": 5.5, "HISS": 5.87, "r²SCAN": 4.08}, {"member": "Au_i", "note": "0 is never the stable charge.", "HSE06": 4.1, "DD-r²SCAN": 4.54, "HISS": 4.83, "r²SCAN": 3.19}], "agreement": {"margin": 0.03, "all methods": {"on_each_member's_sign": {"agree": 17, "disagree": 0}, "on_each_pair's_order": {"agree": 114, "disagree": 14, "too_close_to_tell": 8}}, "DD-r²SCAN against HSE06": {"on_each_member's_sign": {"agree": 17, "disagree": 0}, "on_each_pair's_order": {"agree": 121, "disagree": 6, "too_close_to_tell": 9}, "mean_difference": 0.524, "mean_absolute_difference_as_percent_of_the_mean_size": 11.7, "mean_absolute_difference_in_changes_between_members_as_percent_of_their_mean_size": 10.2}, "HISS against HSE06": {"on_each_member's_sign": {"agree": 17, "disagree": 0}, "on_each_pair's_order": {"agree": 123, "disagree": 4, "too_close_to_tell": 9}, "mean_difference": 0.764, "mean_absolute_difference_as_percent_of_the_mean_size": 17.1, "mean_absolute_difference_in_changes_between_members_as_percent_of_their_mean_size": 12.3}, "r²SCAN against HSE06": {"on_each_member's_sign": {"agree": 17, "disagree": 0}, "on_each_pair's_order": {"agree": 119, "disagree": 5, "too_close_to_tell": 12}, "mean_difference": -0.885, "mean_absolute_difference_as_percent_of_the_mean_size": 19.8, "mean_absolute_difference_in_changes_between_members_as_percent_of_their_mean_size": 13.9}}}, {"quantity": "the mean of the two charges' relaxation energies, in eV", "methods_and_checks": ["DFT, in supercells of 120 to 224 sites, with the screened hybrid HSE06, r²SCAN with 1/ε∞ of exact exchange (DD-r²SCAN), the middle-range hybrid HISS and plain r²SCAN. Each has its own band edges and its own curves, along the line between the two charges' minima. A small v is a vacancy. These missed their lab check: 20 in HSE06, mostly in GaN, were too large by 0.17 eV on average (53% of their mean), as an offset and not a factor, though changes within a host were good to 28%."], "members": [{"member": "H_i", "note": "0 is never the stable charge. Its own record has further notes. HSE06's, DD-r²SCAN's, HISS's and r²SCAN's rest on an extended curve.", "HSE06": 0.88, "DD-r²SCAN": 1.0, "HISS": 1.02}, {"member": "Li_i", "note": "0 is never the stable charge. HSE06's, DD-r²SCAN's, HISS's and r²SCAN's rest on an extended curve.", "HSE06": 0.88, "DD-r²SCAN": 1.0, "HISS": 1.02}, {"member": "B_i", "note": "0 is never the stable charge. HSE06's, DD-r²SCAN's, HISS's and r²SCAN's rest on an extended curve.", "HSE06": 1.18, "DD-r²SCAN": 1.33, "HISS": 1.37, "r²SCAN": 1.17}, {"member": "C_i", "HSE06": 1.5, "DD-r²SCAN": 1.59, "HISS": 1.64, "r²SCAN": 1.45}, {"member": "O_i", "note": "Its own record has further notes. HSE06's, DD-r²SCAN's and r²SCAN's rest on an extended curve.", "DD-r²SCAN": 1.63, "HISS": 1.75, "r²SCAN": 1.3}, {"member": "Ti_i", "note": "Its own record has further notes.", "HSE06": 0.79, "DD-r²SCAN": 0.86, "HISS": 0.9, "r²SCAN": 0.67}, {"member": "Fe_i", "note": "Its own record has further notes. HISS's rests on an extended curve.", "HSE06": 1.15, "DD-r²SCAN": 1.13, "HISS": 1.24, "r²SCAN": 0.96}, {"member": "Ni_i", "note": "Its own record has further notes.", "HSE06": 1.87, "DD-r²SCAN": 1.94, "HISS": 1.97, "r²SCAN": 1.72}, {"member": "Cu_i", "note": "0 is never the stable charge. HSE06's, DD-r²SCAN's, HISS's and r²SCAN's rest on an extended curve.", "HSE06": 1.12, "DD-r²SCAN": 1.2, "r²SCAN": 1.06}, {"member": "Mo_i", "note": "Its own record has further notes.", "HSE06": 0.82, "DD-r²SCAN": 0.84, "HISS": 0.86, "r²SCAN": 0.78}, {"member": "Ru_i", "HSE06": 0.92, "DD-r²SCAN": 0.94, "HISS": 0.96}, {"member": "Rh_i", "note": "0 is never the stable charge. Its own record has further notes. r²SCAN's rests on an extended curve.", "HSE06": 1.57, "DD-r²SCAN": 1.61, "HISS": 1.66, "r²SCAN": 1.45}, {"member": "Ag_i", "note": "0 is never the stable charge. HSE06's, DD-r²SCAN's, HISS's and r²SCAN's rest on an extended curve.", "HSE06": 0.99, "DD-r²SCAN": 1.05, "HISS": 1.08, "r²SCAN": 0.92}, {"member": "Ta_i", "note": "Its own record has further notes. r²SCAN's rests on an extended curve.", "HSE06": 1.05, "DD-r²SCAN": 1.11, "HISS": 1.15, "r²SCAN": 0.97}, {"member": "W_i", "note": "Its own record has further notes.", "HSE06": 0.86, "DD-r²SCAN": 0.88, "r²SCAN": 0.81}, {"member": "Ir_i", "note": "0 is never the stable charge. Its own record has further notes. HSE06's and r²SCAN's rest on an extended curve.", "HSE06": 1.75, "DD-r²SCAN": 1.45, "HISS": 1.42, "r²SCAN": 1.66}, {"member": "Au_i", "note": "0 is never the stable charge.", "HSE06": 1.17, "DD-r²SCAN": 1.23, "HISS": 1.28, "r²SCAN": 1.12}]}, {"quantity": "the classical barrier to capturing an electron, in eV, where the level is in the gap and the curves give one under 2.5", "methods_and_checks": ["DFT, in supercells of 120 to 224 sites, with the screened hybrid HSE06, r²SCAN with 1/ε∞ of exact exchange (DD-r²SCAN), the middle-range hybrid HISS and plain r²SCAN. Each has its own band edges and its own curves, along the line between the two charges' minima. A small v is a vacancy. These missed their lab check: half of 16 in HSE06 were 0.12 to 2.3 eV where the measured activation energy is under 0.09, so a high one doesn't show that the real capture is slow."], "members": [{"member": "H_i", "note": "0 is never the stable charge. Its own record has further notes. HSE06's, DD-r²SCAN's and HISS's rest on an extended curve.", "HSE06": 0.09, "DD-r²SCAN": 0.03, "HISS": 0.09}, {"member": "Li_i", "note": "0 is never the stable charge. HSE06's, DD-r²SCAN's, HISS's and r²SCAN's rest on an extended curve.", "HSE06": 0.08, "DD-r²SCAN": 0.02, "HISS": 0.09}, {"member": "B_i", "note": "0 is never the stable charge. HSE06's, DD-r²SCAN's, HISS's and r²SCAN's rest on an extended curve.", "HSE06": 0.02, "DD-r²SCAN": 0.0, "HISS": 0.02, "r²SCAN": 0.09}, {"member": "C_i", "HSE06": 0.06, "HISS": 0.05, "r²SCAN": 0.02}, {"member": "O_i", "note": "Its own record has further notes. HSE06's is over 2.5."}, {"member": "Ti_i", "note": "Its own record has further notes.", "HSE06": 0.0, "DD-r²SCAN": 0.02, "HISS": 0.01, "r²SCAN": 0.0}, {"member": "Fe_i", "note": "Its own record has further notes. HSE06's, HISS's and r²SCAN's rest on an extended curve. In DD-r²SCAN the carrier moves to other atoms on the way to the conduction band, and the curves follow it.", "HSE06": 0.04, "DD-r²SCAN": 0.03, "HISS": 0.01, "r²SCAN": 0.02}, {"member": "Ni_i", "note": "Its own record has further notes."}, {"member": "Cu_i", "note": "0 is never the stable charge. HSE06's, DD-r²SCAN's, HISS's and r²SCAN's rest on an extended curve.", "HSE06": 0.02, "DD-r²SCAN": 0.0, "HISS": 0.03, "r²SCAN": 0.08}, {"member": "Mo_i", "note": "Its own record has further notes.", "HSE06": 0.09, "HISS": 0.09, "r²SCAN": 0.02}, {"member": "Ru_i"}, {"member": "Rh_i", "note": "0 is never the stable charge. Its own record has further notes. DD-r²SCAN's and r²SCAN's rest on an extended curve.", "HSE06": 0.01, "DD-r²SCAN": 0.01, "HISS": 0.01, "r²SCAN": 0.03}, {"member": "Ag_i", "note": "0 is never the stable charge. HSE06's, DD-r²SCAN's, HISS's and r²SCAN's rest on an extended curve.", "HSE06": 0.01, "DD-r²SCAN": 0.0, "HISS": 0.01, "r²SCAN": 0.05}, {"member": "Ta_i", "note": "Its own record has further notes. HSE06's, DD-r²SCAN's, HISS's and r²SCAN's rest on an extended curve.", "HSE06": 0.02, "DD-r²SCAN": 0.0, "HISS": 0.01, "r²SCAN": 0.05}, {"member": "W_i", "note": "Its own record has further notes.", "HSE06": 0.07, "HISS": 0.07, "r²SCAN": 0.01}, {"member": "Ir_i", "note": "0 is never the stable charge. Its own record has further notes. HSE06's, DD-r²SCAN's, HISS's and r²SCAN's rest on an extended curve.", "DD-r²SCAN": 0.07}, {"member": "Au_i", "note": "0 is never the stable charge. HSE06's, DD-r²SCAN's, HISS's and r²SCAN's rest on an extended curve.", "HSE06": 0.05, "HISS": 0.04, "r²SCAN": 0.02}]}, {"quantity": "the classical barrier to capturing a hole, in eV, where the level is in the gap and the curves give one under 2.5", "methods_and_checks": ["DFT, in supercells of 120 to 224 sites, with the screened hybrid HSE06, r²SCAN with 1/ε∞ of exact exchange (DD-r²SCAN), the middle-range hybrid HISS and plain r²SCAN. Each has its own band edges and its own curves, along the line between the two charges' minima. A small v is a vacancy. These missed their lab check: half of 16 in HSE06 were 0.12 to 2.3 eV where the measured activation energy is under 0.09, so a high one doesn't show that the real capture is slow."], "members": [{"member": "H_i", "note": "0 is never the stable charge. Its own record has further notes. HSE06's is over 2.5."}, {"member": "Li_i", "note": "0 is never the stable charge. HSE06's is over 2.5."}, {"member": "B_i", "note": "0 is never the stable charge. HSE06's is over 2.5."}, {"member": "C_i", "note": "HSE06's, DD-r²SCAN's and HISS's rest on an extended curve."}, {"member": "O_i", "note": "Its own record has further notes. HSE06's, DD-r²SCAN's and r²SCAN's rest on an extended curve.", "HSE06": 0.05, "DD-r²SCAN": 0.0, "HISS": 0.02}, {"member": "Ti_i", "note": "Its own record has further notes. HSE06's is over 2.5."}, {"member": "Fe_i", "note": "Its own record has further notes. HSE06's is over 2.5."}, {"member": "Ni_i", "note": "Its own record has further notes. HSE06's is not found, as the level stops moving."}, {"member": "Cu_i", "note": "0 is never the stable charge. HSE06's is over 2.5."}, {"member": "Mo_i", "note": "Its own record has further notes. HSE06's is over 2.5."}, {"member": "Ru_i", "note": "HSE06's is over 2.5. r²SCAN's rests on an extended curve."}, {"member": "Rh_i", "note": "0 is never the stable charge. Its own record has further notes. HISS's rests on an extended curve."}, {"member": "Ag_i", "note": "0 is never the stable charge. HSE06's is over 2.5."}, {"member": "Ta_i", "note": "Its own record has further notes. HSE06's is over 2.5."}, {"member": "W_i", "note": "Its own record has further notes. HSE06's is over 2.5."}, {"member": "Ir_i", "note": "0 is never the stable charge. Its own record has further notes."}, {"member": "Au_i", "note": "0 is never the stable charge."}]}]}